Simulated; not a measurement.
{"formula": "V2Te2O9", "space_group": "P2_1/c", "property": "point defect", "of": {"defect": "Te vacancy", "site": ["Te", "4e", 0.4565, 0.2207, 0.5623]}, "method": {"name": "r²SCAN supercell at one k-point, searched from several starting structures in PBEsol, corrected for its size, and set against HSE06's band edges", "program": "VASP 6.6.1, with our DFT code for the band edges and the permittivity, and pydefect 0.10.1 for the correction"}, "notes": ["Only the nearest neighbours are listed, so longer bonds may be left out.", "The remaining notes are on the crystal's structure and ground state.", "In our tests on thirteen oxides of pentavalent V, the gap in r²SCAN was from 13% narrower than the measured one to 30% wider, and more often wider."], "caution": "Some of these results are doubtful; see the notes after them.", "structure": {"cell": {"a": 7.23, "b": 9.583, "c": 10.112, "beta": 93.96}, "sites": [["V", "4e", -0.0012, 0.249, 0.0397], ["V", "4e", 0.2915, 0.537, 0.2645], ["Te", "4e", 0.1377, 0.0205, 0.2881], ["Te", "4e", 0.4565, 0.2207, 0.5623], ["O", "4e", 0.0727, 0.6378, 0.57], ["O", "4e", 0.0611, 0.6394, 0.3058], ["O", "4e", 0.0951, 0.0601, 0.6739], ["O", "4e", 0.1695, 0.1512, 0.4292], ["O", "4e", 0.1906, 0.6417, 0.9498], ["O", "4e", 0.2435, 0.1963, 0.125], ["O", "4e", 0.3472, 0.0422, 0.8983], ["O", "4e", 0.4081, 0.7024, 0.2802], ["O", "4e", 0.4452, 0.0418, 0.6433]], "relaxed_in": "r²SCAN", "starting_structure": "a measured one from the Crystallography Open Database"}, "values": {"stable_charges": null, "transition_levels": null, "formation_energy_with_fermi_level_at_valence_band_top_eV": null, "formation_energy_with_fermi_level_in_mid_gap_eV": null}, "ground_state": {"method": "r²SCAN", "program": "our DFT code", "energy_above_hull_meV_per_atom": 0, "magnetic_order": "none"}, "notes_on_the_results": {"notes": ["Charges from +4 to −4 were calculated, in a supercell of 104 atoms whose images lie 12.0 Å apart. There, at one mean-value k-point, away from Γ, VASP relaxed 48 defect structures with PBEsol, and then, with r²SCAN, the best at each charge that the defect held. A relaxation stops, often at its first step in the second functional, once it is predicted to gain under 4 meV more in the first or 8 meV in the second, and that gain is counted. One that runs out of steps may have up to 50 meV left. The size correction (after Kumagai and Oba) uses a static permittivity of 14 to 22 by axis. Of two sites it is on the one that is lowest at a charge of −4, by 0.26 eV in PBEsol. Its other charges were started only there, and on another site its levels may differ.", "The band edges are HSE06's, by our DFT code, 3.2 eV apart. Aligned by the mean electrostatic potential, HSE06's valence-band top lies 0.51 eV below r²SCAN's, and its conduction-band bottom 0.56 eV above r²SCAN's, whose gap is 2.16 eV with the supercell's settings. These values leave out spin–orbit coupling, which hardly changes the ground state's gap. Unless it is said below, a deep level stays put while those edges move, so its depth changes by that edge's shift.", "The defect's levels aren't settled, since at a charge of 0 the whole cell rearranged. Started from the same rearrangement, the perfect supercell gains nothing that matters in PBEsol, so the rearrangement is the defect's own, and reaches too far for this cell.", "The study goes on without counting those runs of the defect, so none of the numbers below is settled. That leaves no calculated state at a charge of 0, though one there may be stable. It may lie far lower, so any formation energy below may be far too high, and any charge beyond those that were calculated is a guess. As the Fermi level rises through the gap, the defect's charge goes from +4 to +3, then +1, then −1, then −4. (+4/+3) lies 0.54 eV above the valence-band top and 2.69 eV below the conduction-band bottom. (+3/+1) lies 0.95 eV above the valence-band top and 2.28 eV below the conduction-band bottom. It takes more than one electron at once (negative U), and there the charge +2 lies 0.26 eV higher. (+1/−1) isn't settled: at a charge of 0, a state that holds its hole may be missing. Whatever that state's energy, the charges +1 and −1 cross 1.11 eV above the valence-band top and 2.12 eV below the conduction-band bottom, so the acceptor level is at least that deep. The charge of +1 may not be stable at all, since the state at a charge of 0 may lie lower. (−1/−4) lies 1.89 eV above the valence-band top and 1.35 eV below the conduction-band bottom. It takes more than one electron at once (negative U), and there the charge −2 lies 0.19 eV higher and −3 lies 0.56 eV higher with its hole self-trapped (and its self-interaction taken out).", "At a charge of −4, its 3 nearest O (at first 1.88 to 1.95 Å away) move by 0.3 to 0.6 Å outwards. At a charge of −1, with one unpaired electron and 83% of the atoms' spin on two O, one O atom nearby moves 2.2 Å, and then has 1 O at 1.31 Å, while one other O atom moves 1.3 Å towards the site. At a charge of +1, with one unpaired electron and 69% of the atoms' spin on two O, one O atom nearby moves 2.7 Å, into the empty site, and then has 1 O at 1.43 Å, while one other O atom moves 1.4 Å towards the site, and 3 atoms have between them formed 2 O–O bonds of 1.30 to 1.43 Å. At a charge of +3, with one unpaired electron and 69% of the atoms' spin on two O, one O atom nearby moves 2.7 Å, into the empty site, and then has 1 O at 1.43 Å, while one other O atom moves 1.6 Å towards the site, and 3 atoms have between them formed 2 O–O bonds of 1.30 to 1.43 Å. At a charge of +4, one O atom nearby moves 2.8 Å, into the empty site, and then has 1 O at 1.44 Å, while one other O atom moves 1.7 Å towards the site, and 3 atoms have between them formed 2 O–O bonds of 1.31 to 1.44 Å.", "Formation energy, not settled: 4.51 eV with the Fermi level in mid-gap (1.45 eV at the valence-band top and −1.14 eV at the conduction-band bottom), under the conditions of growth that favour the defect most, with a chemical potential, counted from the element at 0 K, of −0.99 eV for Te, in equilibrium with O₂ gas at 1000 K and 1 bar and solid V₂O₅ from our own calculations. Under the conditions that favour it least, it costs 0.48 eV more. Where the energy is below zero, the defect would form until it had moved the Fermi level.", "At a charge of +3 the defect can capture an electron from the conduction-band bottom, which frees 2.02 eV. Its luminescence isn't settled, since its levels aren't, so these numbers are only for information. The atoms then move, by 12.2 amu^½ Å in mass-weighted distance, and give 0.58 eV to phonons, so the emission peaks at 1.44 eV. Of that relaxation, 0.12 eV is the correction for the cell's size, mostly for the ions' polarisation beyond it. The motion and its forces are only those within the cell. By the forces that set off that motion, the phonons' mean energy is 85 meV, and so the Huang–Rhys factor is 6.8. That makes the band 0.52 eV wide at half its height in the cold, and 0.54 eV at 300 K. The two states' parabolas cross 0.90 eV up, which is the classical barrier to capture without light. Any error in HSE06's gap passes into these energies. This capture is at the level (+3/+2), 1.22 eV above the valence-band top and 2.02 eV below the conduction-band bottom. That isn't among the levels above, since the state at a charge of +2 misses being stable by 0.26 eV where it comes nearest. In that state, one O atom nearby moves 2.9 Å, into the empty site, and then has 1 O at 1.45 Å, while one other O atom moves 1.6 Å towards the site, and 3 atoms have between them formed 2 O–O bonds of 1.33 to 1.45 Å.", "At a charge of +4 and 0 at least one starting structure didn't settle, or rearranged the whole cell, and is left out. At a charge of −2 or above, the vacancy's holes can bond the anions around it in many ways. So further starting structures brought those anions together, or moved one towards the empty site. The most promising new structures, if any, were also relaxed in r²SCAN, and count where it finds them clearly lower. A still lower one isn't ruled out.", "These further numbers aren't settled. A state at a charge of 0 isn't counted, since the whole cell rearranged. If it is counted, then by r²SCAN's own states, at +4, +3, +2, +1, 0, −1, −2, −3 and −4, without the trapped one, the metastable (0/−1) lies 0.64 eV above the valence-band top, and the uncounted state at a charge of 0 misses being stable by 0.48 eV."], "on_the_method": {"known_error": "This sort of defect wasn't checked systematically, but donors' levels deeper than 0.1 eV were 0.4 eV from measured ones on average, and anion vacancies' 0.6 eV; formation energies were 0.5 eV off for Schottky and Frenkel pairs, nearly all in halides, and a like calculation of neutral oxygen vacancies was 0.8 eV off."}}, "run_times": {"this_property": ["Our DFT code, r²SCAN single point (52 atoms, 16 k-points): 13 s on 16 vCPUs (AMD EPYC).", "Our DFT code, HSE06 single point with band energies (52 atoms, 16 k-points, bands at 3 k-points): 6.9 min on 32 vCPUs (AMD EPYC).", "Our DFT code, r²SCAN single point with band energies (52 atoms, 36 k-points, bands at 4 k-points): 22 s on 16 vCPUs (AMD EPYC).", "Our DFT code, r²SCAN DFPT Γ-point phonons, permittivity and Born charges with their ground state (52 atoms, 24 k-points, further k-points of its own for the field's response): 5.8 min on 16 vCPUs (AMD EPYC).", "pydefect, finite-size charge corrections, 53 runs: 2 to 5 s each on 4 vCPUs, summing to 2.0 min.", "Its runs, timed or not, include those on the perfect crystal, and any on an element, but not those behind its hull of competing phases."]}}